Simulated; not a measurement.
{"formula": "TaClF8", "space_group": "Pcca", "property": "refractive index and optical absorption", "method": {"name": "r²SCAN+rVV10 by independent particles, moved to HSE06's gap, without excitons, local fields, phonons or spin–orbit coupling", "program": "dft", "known_error": "In our tests on three crystals of molecules or rare-gas atoms the refractive index was 6 to 9% too high, partly because their relaxed cells are denser than the measured ones."}, "notes": ["The onsets rest on HSE06's gap, which is too narrow in such crystals, and leave out excitons, which lower a real edge and so take back much of that error, or reverse it. In our two tests, that gap lay 0.3 and 0.4 eV above the measured edge of absorption.", "Coordinates of k are in the reciprocal axes of the conventional cell.", "The remaining notes are on the crystal's structure and ground state.", "In a crystal of molecules, the gap in r²SCAN+rVV10 was typically 35 to 45% narrower than by G₀W₀ in our tests."], "structure": {"cell": {"a": 9.674, "b": 5.757, "c": 10.347}, "sites": [["Ta", "4c", 0, 0.3976, 0.25], ["Cl", "4d", 0.25, 0, 0.0326], ["F", "8f", 0.1016, 0.3718, 0.4051], ["F", "8f", 0.1204, 0.3791, 0.6847], ["F", "8f", 0.116, 0.144, 0.1804], ["F", "8f", 0.1475, 0.1118, 0.9283]], "relaxed_in": "r²SCAN+rVV10", "starting_structure": "a measured one from the Crystallography Open Database"}, "values": {"refractive_index_at_long_wavelengths": 1.58, "electronic_permittivity": 2.49, "refractive_index_at_589_nm": 1.6, "refractive_index_at_589_nm_by_polarisation": {"along a": 1.62, "along b": 1.54, "along c": 1.63}, "birefringence_at_long_wavelengths": 0.089, "birefringence_at_589_nm": 0.094, "abbe_number": 48, "onset_of_direct_absorption_at_1_per_μm_eV": 5.72, "onset_above_band_gap_eV": 0.11, "onset_of_direct_absorption_at_10_per_μm_eV": 6.82, "direct_absorption_at_589_nm_per_μm": 0, "efficiency_of_an_ideal_solar_cell_0.5_μm_thick_by_direct_absorption_percent": 0.0}, "ground_state": {"method": "r²SCAN+rVV10", "program": "dft", "energy_above_hull_meV_per_atom": 0, "magnetic_order": "none"}, "notes_on_the_results": {"notes": ["Every transition is moved up by 1.61 eV, which makes the least direct gap 5.61 eV, as in HSE06. That is also its band gap.", "The transition across r²SCAN+rVV10's least direct gap, at the zone-boundary point k = (0, 0.5, 0), is forbidden or nearly so: its Kane energy 2|p|²/m is under 0.01 eV. The first transition at that point whose mean Kane energy is 1 eV or more lies 1.42 eV higher.", "The polarisations' onsets lie close together: their spread, from where one reaches 1 per μm to where all do, is 0.03 eV.", "Up to 13 eV, the mean ε₂, smoothed by 0.1 eV, has peaks of 2.7 at 7.5 eV and 6.4 at 9.4 eV.", "The remaining notes are on the crystal's structure and ground state.", "Its volume ends 7% smaller than in the measured structure from which it began. The calculation leaves out thermal and zero-point expansion."]}, "run_times": {"this_property": ["HSE06 single point with band energies (40 atoms, 8 k-points, bands at 4 k-points): 30 s on 16 vCPUs (Intel Xeon).", "r²SCAN+rVV10 single point with independent-particle optics (40 atoms, 45 k-points, 294 bands, k·p interpolation between the k-points): 45 s on 16 vCPUs (Intel Xeon).", "r²SCAN+rVV10 single point with independent-particle optics (40 atoms, 45 k-points, 1 k-point for the optics, 90 empty bands): 26 s on 16 vCPUs (Intel Xeon).", "Together these used 27 vCPU-minutes."]}}